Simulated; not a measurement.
{"formula": "LiEuTiO4", "space_group": "Pbcm", "property": "band gap", "method": {"name": "HSE06, without phonons or spin–orbit coupling", "program": "dft", "known_error": "We have no test on trivalent europium, whose empty 4f level may set the gap, and in our tests on three chalcogenides of divalent europium, whose gaps start from 4f levels, HSE06 was 1 to 1.5 eV narrower than the measured gap."}, "notes": ["HSE06 with spin–orbit coupling isn't set up here for magnets.", "Spin–orbit coupling, which is left out, splits a partly filled f shell, and may change this gap markedly.", "The remaining notes are on the crystal's structure and ground state.", "r²SCAN puts Eu's filled 4f levels too high, which narrows the gap of a compound of divalent Eu or closes it, and its volume can be 5% too small. It also binds trivalent Eu too weakly, by about 0.6 eV for each Eu atom beyond its usual error, in our test against measurement.", "r²SCAN can choose the wrong magnetic order, or give one to a crystal that really has none."], "caution": "The crystal's structure or ground state is in some doubt; see the notes after the results.", "values": {"band_gap_eV": 3.07, "gap_type": "direct", "valence_top_at": "Γ", "conduction_bottom_at": "Γ", "least_direct_gap_eV": 3.07, "band_gap_with_spin_orbit_eV": null}, "structure": {"cell": {"a": 11.447, "b": 5.384, "c": 5.307}, "sites": [["Li", "4c", -0.0135, 0.25, 0], ["Eu", "4d", 0.3813, 0.5221, 0.25], ["Ti", "4d", 0.2122, 0.0081, 0.25], ["O", "4c", 0.2615, 0.25, 0], ["O", "4c", 0.7649, 0.25, 0], ["O", "4d", 0.0581, 0.0245, 0.25], ["O", "4d", 0.4239, 0.9453, 0.25]], "relaxed_in": "r²SCAN", "starting_structure": "a measured one from the Crystallography Open Database"}, "ground_state": {"method": "r²SCAN", "program": "dft", "energy_above_hull_meV_per_atom": 50, "band_gap_eV": 0.09, "magnetic_order": "ferromagnetic", "kind_of_order_is_decided_in_this_method": false}, "notes_on_the_results": {"notes": ["Both edges belong to the majority spin.", "The remaining notes are on the crystal's structure and ground state.", "Its Eu has a moment of about 6 μB, which marks it as trivalent, or nearly so. The real trivalent ion has no moment in its ground state, since its orbital moment, which is left out here, cancels its spin. r²SCAN also puts its one empty majority-spin 4f level at or just above the Fermi level, which closes any real gap or makes it far too narrow.", "The magnetic order is undecided, since the lowest states are too close to rank with confidence."]}, "run_times": {"this_property": ["HSE06 single point with band energies (28 atoms, 24 k-points, bands at 4 k-points, spin-polarised): 1.8 min on 16 vCPUs (AMD EPYC)."]}}